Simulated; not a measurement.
{"step": "SiH2Cl2* → SiH2Cl* + Cl*", "covered_by": "Br*, 12 in the cell, or 8.8 a nm²", "face": "C54-TiSi₂(111)", "about": "Part of a network of reactions for the thermal atomic layer deposition of TiSi2 on itself. The slab was cut from the crystal at rev-vdW-DF2's lattice (a = 4.805, b = 8.267, c = 8.541 Å), and is 6.9 Å thick, with its lowest 42% of atoms held and Si outermost. In rev-vdW-DF2 it had the lowest surface energy of 26 endings of 9 low-index faces that aren't polar, each in its smallest cell, at chemical potentials midway between those of the film's equilibria with its two neighbouring solids. In rev-vdW-DF2's tests of this slab with Cl, CO and an adatom, a finer k-mesh than the energies' moved an energy of adsorption by up to 0.01 eV (1.1%), a wider cell (where the site was the same) by 0.006 eV (0.5%), and more held layers by 0.04 eV (3.5%), where the percentages are of those energies' mean size. The film is taken to be this form of the crystal, though it may grow in another, or be amorphous.", "method": "Plane-wave PAW DFT in our DFT code. rev-vdW-DF2 made the structures and vibrations, from starts that learned potentials proposed, and r²SCAN+rVV10, optB88-vdW and RPBE are single points on those structures. optB88-vdW is close kin to rev-vdW-DF2, so their agreement shows little. RPBE has no dispersion, so it binds large fragments too weakly, to the slab and to each other. A star marks what is adsorbed. Energies are electronic, with no zero-point energy unless they say so. PET-MAD ran with D3 dispersion. The slab is Ti24Si48, with its lowest 30 atoms held, in a cell of 1.36 nm² by 25 Å, with a dipole correction. Its k-mesh is 2×2 shifted for structures and 3×3 for energies, which are extrapolated from a Gaussian smearing of 0.2 eV. Each energy had a search for lower electronic states. rev-vdW-DF2's also tested for a magnet, and the other methods have spin only where it found one. In a bond or a structure the slab's atoms are marked (s) and the layer's (l), and z is from the slab's highest atom under the layer alone. Atoms count as bonded within 1.22 times the sum of their covalent radii plus 0.1 Å, and hollows of different stacking aren't told apart. Wavenumbers are with the slab held still, so by the reduced mass the stretch of a bond to one of its atoms is too low, by up to about half where that atom is much the lighter. The layer is held still too, so the stretch of a heavy atom's bond to one of its light atoms can be several times too low. The layer's copies are spectators, and whatever the equation names is added to them. Every structure has that same count, which stay whole on the slab but are arranged anew, and its energy is taken against the layer alone, as its own search arranged it, which needn't be the lowest way. What is added can squeeze the spectators into the rest of a small cell, which can cost more than on a wide face at this coverage. Only a metal atom that is added, bare or in a complex, may bond to spectators, and not if one of its ligands is their like. Any other bond to one counts as another species, and so as another step. Whether such a layer would form, or last at a process's temperature, isn't tested here. Each reactant and product is at its lowest found, in a cell of its own with the whole layer. But SiH2Cl2* was sought by landing the free molecule, so a lower form may lie behind a barrier. A path may pass through such a form, and the values still count from the given one.", "the_layer_alone_in_rev-vdW-DF2": {"copies_by_their_bonds": {"Br to 1 Si and 1 Ti": 5, "Br to 1 Si": 4, "Br to 1 Si and 2 Ti": 2, "Br to 2 Si and 1 Ti": 1}, "it_rebuilds_the_face": "It moves atoms of the slab by up to about 1.8 Å."}, "search": "The learned potential PET-MAD began 36 scans and 80 guesses with the bonds half made, tried tops in 144 further arrangements of the spectators, and refined the lowest. DFT tried 2 of its lowest paths, and a lower one may exist. Moves between sites, of the spectators too, are taken to be faster than the step.", "known_errors": ["Against 15 barriers of small molecules on Ru, Rh, Ir and NiAl, derived from measurements (three are those of functionals that match molecular beams, one of them RPBE), the mean absolute error was 0.41 eV (46% of the mean size) in rev-vdW-DF2, 0.50 (55%) in r²SCAN+rVV10, 0.35 (39%) in optB88-vdW and 0.16 (18%) in RPBE. On average rev-vdW-DF2 put the 7 from the gas 0.56 eV (77%) too low, the 5 splittings on the surface 0.29 eV (31%) too low and the 3 recombinations 0.28 eV (22%) too high. In rev-vdW-DF2, 29 differences between them of over 0.2 eV (0.87 on average) were 58% off, and 86% had the right sign. So rev-vdW-DF2 missed our pass mark (0.2 eV and 25%, with differences under 50% off and 85% right in sign). RPBE met it. Trends between faces are barely tested. No measured case had a halogen, a precursor or a large ligand, or was on Mo or a silicide.", "That check is of clean faces. Among spectators only two values were checked, water's binding among O on Ru and CO's barrier to burning among O on Rh (with 0.44 of a layer, against the measured 0.5), and the mean absolute error was 0.18 eV (20% of the mean size) in rev-vdW-DF2, 0.33 (37%) in r²SCAN+rVV10, 0.18 (21%) in optB88-vdW and 0.27 (30%) in RPBE. These are too few for a pass.", "A lower arrangement may exist. A fragment that is no step's reactant has seldom had such a start.", "Of 161 random states and tops on covered faces, a search twice as long from another seed found one lower by over 0.1 eV for 29 (18%), by 1.12 eV at most, and only a higher one for 25. It found one for 1 of the 2 that had none.", "In 14 random cases with no spin in the narrower cells, VASP's r²SCAN+rVV10 gave the saddles' heights over their two ends within 0.008 eV of this program's on average (1.0% of their mean size), and 0.04 eV at worst."], "outcome": "On the lowest proposed path DFT couldn't converge this step's saddle, so the barrier is only an estimate, which may be too high or too low. The top is no stationary point: DFT relaxed it with its reacting coordinates held where PET-MAD's path was highest, and with springs on any other bond within the adsorbate that was about to part. ", "in_rev-vdW-DF2": {"apart": {"Cl*": "Cl to 1 Si", "SiH2Cl*": "Si to 1 Si"}, "at_the_top": {"bonds_to_the_slab_Å": {"Cl1–Si(s)": [2.35]}, "own_bonds_Å": {"Cl1–Si2": 2.42, "Si2–H3": 1.48, "Si2–Cl5": 2.07}, "bader_charge_e": -0.24, "bader_charges_e": {"Cl1": -0.67, "Si2": 2.37, "H3": -0.62, "H4": -0.6, "Cl5": -0.72}, "work_function_eV": {"the_layer_alone": 5.2, "with_it": 5.3}, "wavenumbers_cm-1": "157i 53 56 104 114 155 167 232 474 524 665 730 899 2117 2206", "to_the_nearest_spectators_Å": ["H4–Br(l) 2.61", "H3–Br(l) 2.80", "Si2–Br(l) 3.05"]}}, "notes": ["In rev-vdW-DF2 the reactant's state has a rearranged layer and slab, which by themselves lie 0.73 eV below those against which the top is taken. The path wasn't joined to it, so no energy or rate is taken from that state.", "The clean face's top is no saddle.", "The two faces' tops are bound in unlike ways, so their difference includes a change of path."], "doubts": ["Some of these results are doubtful; see the notes after them."], "notes_on_the_results": {"doubts": ["Cl*, with the layer, moves an atom of the slab by about 2.21 Å, so it doesn't simply lie on the face as that was cut.", "In rev-vdW-DF2 1 of 5 starts of Cl* didn't stay as they were. The lowest of those moved an atom of the surface by 2.5 Å, 0.12 eV below the given state, which may be short-lived.", "SiH2Cl*, with the layer, moves an atom of the slab by about 2.26 Å, so it doesn't simply lie on the face as that was cut.", "The top, with the layer, moves an atom of the slab by about 1.33 Å, so it doesn't simply lie on the face as that was cut.", "The layer itself may not last. In rev-vdW-DF2 a structure of it in which one of the slab's atoms left its site lay 0.65 eV lower, and was set aside."]}, "run_times": ["a search for a fragment's layers with the learned potential PET-MAD (96 atoms): 2,700 s on 16 vCPUs (AMD EPYC).", "anneals by molecular dynamics, and relaxations with a learned potential, and not DFT (84 atoms): 110 s on one shared H100.", "relaxations with a learned potential, and not DFT (84 atoms): 3 s on one shared H100.", "rev-vdW-DF2 relaxation of a slab in our DFT code, 5 runs (84 atoms): 79 to 207 s each on 16 vCPUs (AMD EPYC, Intel Xeon).", "rev-vdW-DF2 single point on a slab in our DFT code, with a search for lower electronic states, 4 runs (84 to 89 atoms): 20 to 773 s each on 16 vCPUs (AMD EPYC, Intel Xeon).", "a search for a fragment's poses with the learned potential PET-MAD (77 atoms): 497 s on 16 vCPUs (AMD EPYC).", "a search for a step's saddles with the learned potential PET-MAD, 2 runs (77 to 89 atoms): 1,025 to 3,616 s each on 16 vCPUs (AMD EPYC).", "a search for a fragment's poses among spectators with the learned potential PET-MAD (89 atoms): 337 s on 16 vCPUs (AMD EPYC).", "rev-vdW-DF2 search for a saddle and its ends in our DFT code, with the learned potential PET-MAD choosing the steps (89 atoms): 4,456 s on 16 vCPUs (AMD EPYC).", "r²SCAN+rVV10 single point on a slab in our DFT code, with a search for lower electronic states, 2 runs (84 to 89 atoms): 133 to 221 s each on 16 vCPUs (AMD EPYC, Intel Xeon).", "optB88-vdW single point on a slab in our DFT code, with a search for lower electronic states, 2 runs (84 to 89 atoms): 55 to 135 s each on 16 vCPUs (AMD EPYC, Intel Xeon).", "RPBE single point on a slab in our DFT code, with a search for lower electronic states, 2 runs (84 to 89 atoms): 41 to 119 s each on 16 vCPUs (AMD EPYC, Intel Xeon).", "rev-vdW-DF2 force constants of an adsorbate by finite differences in our DFT code (89 atoms): 992 s on 16 vCPUs (Intel Xeon)."]}